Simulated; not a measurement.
{"formula": "C12H11ClN2O8", "space_group": "C2/c", "property": "orbital make-up of the electronic states", "method": {"name": "r²SCAN+rVV10, with Löwdin's projections of the states", "program": "our DFT code", "known_error": "In our tests on 61 crystals, our DFT code and VASP agreed within 0.05 eV on a centre and 1 point on a share nine times in ten, but another choice of orbitals often changes a share by 10 to 60% of itself, and typically moves a centre by 0.1 eV, or by 0.3 for an early metal's d and 0.7 for a metal's p."}, "notes": ["Our DFT code projects the states on free atoms' orbitals, made orthogonal by Löwdin's method, and our own script averages over energy, so counts and shares are approximate.", "A shell's centre is the mean energy of the middle 80% of its filled states, over all its element's atoms, and its marks are the means around their 10% and 90% points. Its count includes its share of the bonds, so a formally empty shell has one too.", "Energies are from the valence-band top, and states are counted down to −12 eV. A shell may have gaps between its marks, so its centre is a mean and needn't be a level. Weight in a distant band can pull a mark far out, and the centre too.", "The shares of the highest filled and the lowest empty state are means over any states that are degenerate with them. Those within 0.3 eV can differ, since a flatter band nearby can outweigh that state.", "The rest of the states lies in shells that aren't named, such as most elements' outer s, or in no orbital, as between the atoms.", "The remaining notes are on the crystal's structure and ground state.", "In a crystal of molecules, the gap in r²SCAN+rVV10 was typically 35 to 45% narrower than by G₀W₀ in our tests."], "caution": "Some of these results are doubtful; see the notes after them.", "structure": {"cell": {"a": 11.444, "b": 9.47, "c": 13.578, "beta": 114.47}, "sites": [["C", "8f", 0.0998, 0.1965, 0.588], ["C", "8f", 0.1106, 0.2268, 0.6909], ["C", "8f", 0.1204, 0.3039, 0.5275], ["C", "8f", 0.151, 0.4393, 0.5706], ["C", "8f", 0.1573, 0.4647, 0.6729], ["C", "8f", 0.1779, 0.4466, 0.0066], ["H", "4c", 0.25, 0.25, 0], ["H", "8f", 0.0768, 0.0903, 0.5568], ["H", "8f", 0.0995, 0.1493, 0.7448], ["H", "8f", 0.1136, 0.2843, 0.4467], ["H", "8f", 0.1476, 0.3831, 0.808], ["H", "8f", 0.1747, 0.4323, 0.2105], ["O", "8f", 0.0504, 0.0493, 0.3456], ["O", "8f", 0.1017, 0.2266, 0.2469], ["O", "8f", 0.1544, 0.4721, 0.9106], ["O", "8f", 0.2235, 0.331, 0.0566], ["N", "8f", 0.1378, 0.3588, 0.7293], ["Cl", "4e", 0, 0.1389, 0.25]], "relaxed_in": "r²SCAN+rVV10", "starting_structure": "a measured one from the Crystallography Open Database"}, "values": {"filled_shells": {"C 2p": {"electrons_per_atom": 2.6, "centre_eV": -4.82, "lower_mark_eV": -9.8, "upper_mark_eV": -1.1}, "H 1s": {"electrons_per_atom": 0.6, "centre_eV": -6.06, "lower_mark_eV": -10.3, "upper_mark_eV": -3.0}, "O 2p": {"electrons_per_atom": 4.7, "centre_eV": -2.55, "lower_mark_eV": -7.1, "upper_mark_eV": -0.1}, "N 2p": {"electrons_per_atom": 3.5, "centre_eV": -6.25, "lower_mark_eV": -11.0, "upper_mark_eV": -2.0}, "Cl 3p": {"electrons_per_atom": 1.4, "centre_eV": -6.98, "lower_mark_eV": -7.1, "upper_mark_eV": -5.1}}, "shares_within_0.3_eV_of_the_valence_band_top_percent": {"O 2p": 95, "C 2p": 3, "N 2p": 1, "the rest": 1}, "shares_within_0.3_eV_of_the_conduction_band_bottom_percent": {"C 2p": 74, "N 2p": 16, "O 2p": 5, "the rest": 4}, "shares_of_the_highest_filled_state_percent": {"O 2p": 97, "C 2p": 1, "N 2p": 1, "the rest": 1}, "shares_of_the_lowest_empty_state_percent": {"C 2p": 74, "N 2p": 17, "O 2p": 5, "the rest": 5}}, "ground_state": {"method": "r²SCAN+rVV10", "program": "our DFT code", "energy_above_hull_meV_per_atom": 428, "magnetic_order": "none"}, "notes_on_the_results": {"notes": ["What a shell has below the lowest energy that is counted, as in the 2s bands of N, O and F, is left out, so its count can be short. That limit may run through a band here, so the marks and centres of H 1s and N 2p may depend on it.", "The remaining notes are on the crystal's structure and ground state.", "Its volume ends 7% smaller than in the measured structure from which it began. The calculation leaves out thermal and zero-point expansion."]}, "run_times": {"this_property": ["Our DFT code, r²SCAN+rVV10 single point with density of states (68 atoms, 4×4×4 k-mesh, 8×8×8 k-mesh for the density of states): 2.2 min on 16 vCPUs (AMD EPYC)."]}}